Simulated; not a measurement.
{"formula": "LaPd6In", "space_group": "P4/mmm", "property": "relaxed structure and formation energy", "method": {"name": "r²SCAN", "program": "dft", "known_error": "On alloys and other crystals with few anions or none in our tests, it missed measured formation enthalpies by 0.05 eV per atom and volumes by 1.5% on average. Its competing phases and elements may have used any of our builds. Put on one zero, their energies agreed within 0.13 meV per atom in nine of ten, but about one magnetic run in fifty ended in another state."}, "notes": ["A learned potential took the relaxation's first steps, and DFT finished it. No distortion of lower symmetry was looked for, except any that an order of spins or orbitals brings, so the crystal may be unstable against one.", "The hull is built from a list of measured and predicted phases of these elements, in the same method. Most of those were relaxed by a learned potential and then loosely by DFT, which in a few left the potential's cell as it was.", "In our tests the cohesive energies of 22 transition metals missed by 0.4 eV per atom on average, and a compound carries its elements' errors in proportion.", "The states at the Fermi level are averaged over about 0.1 eV.", "A label such as Pd1 counts that element's sites, in the structure's order.", "The formation energy is relative to double hcp La, fcc Pd (ferromagnetic in r²SCAN, unlike the real metal; the moments lower that metal by about 10 meV per Pd atom) and tetragonal In.", "Our list of phases has no other structure of this formula, so none was compared."], "values": {"formation_energy_eV_per_atom": -0.642, "energy_above_hull_meV_per_atom": 19, "cohesive_energy_eV_per_atom": 4.51, "band_gap_eV": 0.0, "states_at_fermi_level_per_eV_per_atom": 0.36, "unenhanced_sommerfeld_coefficient_mJ_per_K2_per_mol_of_atoms": 0.84, "density_g_per_cm3": 10.7, "volume_Å3_per_atom": 17.31, "magnetic_order": "none", "dimensions_of_bonding": 3, "is_polar": false, "nearest_neighbours_Å": {"Pd–In": 2.8, "Pd–Pd": 2.8, "La–Pd": 2.93}, "neighbours": {"La": "12 Pd (4 at 2.93 and 8 at 2.98 Å) [cuboctahedron]", "Pd1": "4 La at 2.93 Å and 8 Pd at 2.98 Å [cuboctahedron]", "Pd2": "8 Pd at 2.80 Å and 4 In at 2.93 Å [cuboctahedron]", "Pd3": "8 Pd (2 at 2.80, 4 at 2.93 and 2 at 2.98 Å), 2 In at 2.80 Å and 2 La at 2.98 Å [cuboctahedron]", "In": "12 Pd (8 at 2.80 and 4 at 2.93 Å) [cuboctahedron]"}, "lowest_mixture_of_other_formulas": [{"formula": "Pd3In", "space_group": "I4/mmm", "share_of_atoms": 0.5, "formation_energy_eV_per_atom": -0.503, "structure_is_from": "the Materials Project"}, {"formula": "LaPd3", "space_group": "Pm-3m", "share_of_atoms": 0.5, "formation_energy_eV_per_atom": -0.82, "structure_is_from": "the Materials Project"}], "energy_above_that_mixture_meV_per_atom": 19}, "structure": {"cell": {"a": 4.143, "c": 8.068}, "sites": [["La", "1a", 0, 0, 0], ["Pd", "1c", 0.5, 0.5, 0], ["Pd", "1d", 0.5, 0.5, 0.5], ["Pd", "4i", 0, 0.5, 0.2656], ["In", "1b", 0, 0, 0.5]], "relaxed_in": "r²SCAN", "before_relaxation": {"source": "a calculated one from the Alexandria database", "space_group": "P4/mmm", "cell": {"a": 4.167, "c": 8.167}, "sites": [["La", "1a", 0, 0, 0], ["Pd", "1c", 0.5, 0.5, 0], ["Pd", "1d", 0.5, 0.5, 0.5], ["Pd", "4i", 0, 0.5, 0.2637], ["In", "1b", 0, 0, 0.5]]}}, "notes_on_the_results": {"notes": ["The relaxed crystal is itself among the listed phases, one from Alexandria.", "No lower state came from starting with parallel or opposed spins."]}, "run_times": {"relaxation_and_ground_state": ["The learned potential PET-MAD, first guess at the structure, which DFT may not use (8 atoms): 14 s on 4 vCPUs (AMD EPYC).", "r²SCAN single point, 11 runs: from 9 s (8 atoms, 216 k-points, light settings) to 41 s (16 atoms, 144 k-points, spin-polarised, light settings) on 4 vCPUs (AMD EPYC), summing to 3.2 min.", "r²SCAN single point (16 atoms, 144 k-points, spin-polarised, light settings): 11 s on 16 vCPUs (AMD EPYC).", "r²SCAN relaxation (8 atoms, 294 k-points, 5 steps): 20 s on 4 vCPUs (AMD EPYC).", "r²SCAN single point with band energies (8 atoms, 300 k-points, bands at 160 k-points): 23 s on 4 vCPUs (AMD EPYC).", "Together these used 20 vCPU-minutes."]}}